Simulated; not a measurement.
{"series": "Responses to fields and strains: AlN with 8 X on cation sites and 8 Si on cation sites, in a cell of 48 formula units, as a film at -3% strain", "what_changes": "the element X", "about": "These values are gathered from the members' own records, and the series may have further members that aren't given here. A pair of members is compared in the methods that have both. The methods disagree on it if two put it in opposite orders, each by more than any stated margin, and it's otherwise too close to tell if one is within that margin. Signs are counted likewise. A percentage is null where the mean size is within the margin. Agreement between methods doesn't show that they're right.", "quantities": [{"quantity": "the wurtzite phase's static permittivity along c", "methods_and_checks": ["DFT, for one domain at 0 K, from structures that the learned potential PET-MAD proposed. Each functional has its own relaxations. Against measurements, the static permittivity of stress-free cells in r²SCAN+rVV10 had errors of −35 to +15% (9 values) in AlN and its alloys."], "members": [{"member": "Mg", "r²SCAN+rVV10": 8.94, "r²SCAN": 8.98, "PBEsol": 9.57, "LDA": 9.31}, {"member": "Ca", "r²SCAN+rVV10": 10.85, "r²SCAN": 11.64, "PBEsol": 11.34, "LDA": 10.87}, {"member": "Zn", "r²SCAN+rVV10": 9.26, "r²SCAN": 9.32, "PBEsol": 9.88, "LDA": 9.6}], "agreement": {"margin": 0.05, "all methods": {"on_each_member's_sign": {"agree": 3, "disagree": 0}, "on_each_pair's_order": {"agree": 3, "disagree": 0}}, "r²SCAN against r²SCAN+rVV10": {"on_each_member's_sign": {"agree": 3, "disagree": 0}, "on_each_pair's_order": {"agree": 3, "disagree": 0}, "mean_difference": 0.297, "mean_absolute_difference_as_percent_of_the_mean_size": 3.1, "mean_absolute_difference_in_changes_between_members_as_percent_of_their_mean_size": 39.3}, "PBEsol against r²SCAN+rVV10": {"on_each_member's_sign": {"agree": 3, "disagree": 0}, "on_each_pair's_order": {"agree": 3, "disagree": 0}, "mean_difference": 0.58, "mean_absolute_difference_as_percent_of_the_mean_size": 6.0, "mean_absolute_difference_in_changes_between_members_as_percent_of_their_mean_size": 7.3}, "LDA against r²SCAN+rVV10": {"on_each_member's_sign": {"agree": 3, "disagree": 0}, "on_each_pair's_order": {"agree": 3, "disagree": 0}, "mean_difference": 0.243, "mean_absolute_difference_as_percent_of_the_mean_size": 2.5, "mean_absolute_difference_in_changes_between_members_as_percent_of_their_mean_size": 18.3}}}, {"quantity": "the wurtzite phase's e33, in C/m²", "methods_and_checks": ["DFT, for one domain at 0 K, from structures that the learned potential PET-MAD proposed. Each functional has its own relaxations. Against measurements, the constants e of stress-free cells in r²SCAN+rVV10 had errors of −13 to +24% (14 values) in AlN and its alloys."], "members": [{"member": "Mg", "r²SCAN+rVV10": 0.93, "r²SCAN": 0.88, "PBEsol": 0.98, "LDA": 1.05}, {"member": "Ca", "r²SCAN+rVV10": 0.47, "r²SCAN": 0.13, "PBEsol": 0.63, "LDA": 0.78}, {"member": "Zn", "r²SCAN+rVV10": 0.75, "r²SCAN": 0.7, "PBEsol": 0.8, "LDA": 0.87}], "agreement": {"margin": 0.015, "all methods": {"on_each_member's_sign": {"agree": 3, "disagree": 0}, "on_each_pair's_order": {"agree": 3, "disagree": 0}}, "r²SCAN against r²SCAN+rVV10": {"on_each_member's_sign": {"agree": 3, "disagree": 0}, "on_each_pair's_order": {"agree": 3, "disagree": 0}, "mean_difference": -0.147, "mean_absolute_difference_as_percent_of_the_mean_size": 20.5, "mean_absolute_difference_in_changes_between_members_as_percent_of_their_mean_size": 63.0}, "PBEsol against r²SCAN+rVV10": {"on_each_member's_sign": {"agree": 3, "disagree": 0}, "on_each_pair's_order": {"agree": 3, "disagree": 0}, "mean_difference": 0.0867, "mean_absolute_difference_as_percent_of_the_mean_size": 12.1, "mean_absolute_difference_in_changes_between_members_as_percent_of_their_mean_size": 23.9}, "LDA against r²SCAN+rVV10": {"on_each_member's_sign": {"agree": 3, "disagree": 0}, "on_each_pair's_order": {"agree": 3, "disagree": 0}, "mean_difference": 0.183, "mean_absolute_difference_as_percent_of_the_mean_size": 25.6, "mean_absolute_difference_in_changes_between_members_as_percent_of_their_mean_size": 41.3}}}, {"quantity": "the wurtzite phase's d33 with its plane clamped, in pm/V", "methods_and_checks": ["DFT, for one domain at 0 K, from structures that the learned potential PET-MAD proposed. Each functional has its own relaxations. Against measurements, the constants d of stress-free cells in r²SCAN+rVV10 had errors of −22 to +28% (9 values) in AlN and its alloys."], "members": [{"member": "Mg", "r²SCAN+rVV10": 2.17, "r²SCAN": 2.07, "PBEsol": 2.46, "LDA": 2.5}, {"member": "Ca", "r²SCAN+rVV10": 1.36, "r²SCAN": 0.4, "PBEsol": 1.92, "LDA": 2.23}, {"member": "Zn", "r²SCAN+rVV10": 1.6, "r²SCAN": 1.5, "PBEsol": 1.83, "LDA": 1.86}], "agreement": {"margin": 0.05, "all methods": {"on_each_member's_sign": {"agree": 3, "disagree": 0}, "on_each_pair's_order": {"agree": 2, "disagree": 1}}, "r²SCAN against r²SCAN+rVV10": {"on_each_member's_sign": {"agree": 3, "disagree": 0}, "on_each_pair's_order": {"agree": 3, "disagree": 0}, "mean_difference": -0.387, "mean_absolute_difference_as_percent_of_the_mean_size": 22.6, "mean_absolute_difference_in_changes_between_members_as_percent_of_their_mean_size": 106.2}, "PBEsol against r²SCAN+rVV10": {"on_each_member's_sign": {"agree": 3, "disagree": 0}, "on_each_pair's_order": {"agree": 2, "disagree": 1}, "mean_difference": 0.36, "mean_absolute_difference_as_percent_of_the_mean_size": 21.1, "mean_absolute_difference_in_changes_between_members_as_percent_of_their_mean_size": 40.7}, "LDA against r²SCAN+rVV10": {"on_each_member's_sign": {"agree": 3, "disagree": 0}, "on_each_pair's_order": {"agree": 2, "disagree": 1}, "mean_difference": 0.487, "mean_absolute_difference_as_percent_of_the_mean_size": 28.5, "mean_absolute_difference_in_changes_between_members_as_percent_of_their_mean_size": 75.3}}}, {"quantity": "the wurtzite phase's thickness coupling kt², in %", "methods_and_checks": ["DFT, for one domain at 0 K, from structures that the learned potential PET-MAD proposed. Each functional has its own relaxations. Against measurements, the coupling of stress-free cells in r²SCAN+rVV10 had errors of −4 to +94% (7 values) in AlN and its alloys."], "members": [{"member": "Mg", "r²SCAN+rVV10": 2.5, "r²SCAN": 2.2, "PBEsol": 2.8, "LDA": 3.1}, {"member": "Ca", "r²SCAN+rVV10": 0.7, "r²SCAN": 0.1, "PBEsol": 1.2, "LDA": 1.8}, {"member": "Zn", "r²SCAN+rVV10": 1.4, "r²SCAN": 1.3, "PBEsol": 1.6, "LDA": 1.9}], "agreement": {"margin": 0.15, "all methods": {"on_each_member's_sign": {"agree": 2, "disagree": 0, "too_close_to_tell": 1}, "on_each_pair's_order": {"agree": 2, "disagree": 0, "too_close_to_tell": 1}}, "r²SCAN against r²SCAN+rVV10": {"on_each_member's_sign": {"agree": 2, "disagree": 0, "too_close_to_tell": 1}, "on_each_pair's_order": {"agree": 3, "disagree": 0}, "mean_difference": -0.333, "mean_absolute_difference_as_percent_of_the_mean_size": 21.7, "mean_absolute_difference_in_changes_between_members_as_percent_of_their_mean_size": 27.8}, "PBEsol against r²SCAN+rVV10": {"on_each_member's_sign": {"agree": 3, "disagree": 0}, "on_each_pair's_order": {"agree": 3, "disagree": 0}, "mean_difference": 0.333, "mean_absolute_difference_as_percent_of_the_mean_size": 21.7, "mean_absolute_difference_in_changes_between_members_as_percent_of_their_mean_size": 16.7}, "LDA against r²SCAN+rVV10": {"on_each_member's_sign": {"agree": 3, "disagree": 0}, "on_each_pair's_order": {"agree": 2, "disagree": 0, "too_close_to_tell": 1}, "mean_difference": 0.733, "mean_absolute_difference_as_percent_of_the_mean_size": 47.8, "mean_absolute_difference_in_changes_between_members_as_percent_of_their_mean_size": 33.3}}}, {"quantity": "the wurtzite phase's C33, in GPa", "methods_and_checks": ["DFT, for one domain at 0 K, from structures that the learned potential PET-MAD proposed. Each functional has its own relaxations. Against measurements, the stiffness of stress-free cells in r²SCAN+rVV10 had errors of −16 to +14% (19 values) in AlN and its alloys."], "members": [{"member": "Mg", "r²SCAN+rVV10": 429.0, "r²SCAN": 426.0, "PBEsol": 399.0, "LDA": 420.0}, {"member": "Ca", "r²SCAN+rVV10": 347.0, "r²SCAN": 332.0, "PBEsol": 330.0, "LDA": 350.0}, {"member": "Zn", "r²SCAN+rVV10": 468.0, "r²SCAN": 464.0, "PBEsol": 440.0, "LDA": 465.0}], "agreement": {"margin": 1.5, "all methods": {"on_each_member's_sign": {"agree": 3, "disagree": 0}, "on_each_pair's_order": {"agree": 3, "disagree": 0}}, "r²SCAN against r²SCAN+rVV10": {"on_each_member's_sign": {"agree": 3, "disagree": 0}, "on_each_pair's_order": {"agree": 3, "disagree": 0}, "mean_difference": -7.33, "mean_absolute_difference_as_percent_of_the_mean_size": 1.8, "mean_absolute_difference_in_changes_between_members_as_percent_of_their_mean_size": 9.9}, "PBEsol against r²SCAN+rVV10": {"on_each_member's_sign": {"agree": 3, "disagree": 0}, "on_each_pair's_order": {"agree": 3, "disagree": 0}, "mean_difference": -25.0, "mean_absolute_difference_as_percent_of_the_mean_size": 6.0, "mean_absolute_difference_in_changes_between_members_as_percent_of_their_mean_size": 10.7}, "LDA against r²SCAN+rVV10": {"on_each_member's_sign": {"agree": 3, "disagree": 0}, "on_each_pair's_order": {"agree": 3, "disagree": 0}, "mean_difference": -3.0, "mean_absolute_difference_as_percent_of_the_mean_size": 1.2, "mean_absolute_difference_in_changes_between_members_as_percent_of_their_mean_size": 9.9}}}]}